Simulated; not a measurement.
{"formula": "CuTiO3", "space_group": "P-1", "property": "effective masses", "method": {"name": "r²SCAN without spin–orbit coupling or phonons, as the bare bands' conductivity masses, averaged over each edge's carriers at 300 K", "program": "The DFT code and BoltzTraP2 26.3.1", "known_error": "We have no test on magnets or on bands as narrow as its electrons', whose masses depend strongly on the functional, and whose real carriers often hop as small polarons."}, "notes": ["A carrier's mass is the harmonic mean over directions.", "The distance to the next band is the least at one k-point, among the states within 0.1 eV of the edge.", "The moments are held in their order, which a real crystal may have lost at 300 K. Another order, even of nearly the same energy, can halve or double a heavy mass.", "The remaining notes are on the crystal's structure and ground state.", "r²SCAN can choose the wrong magnetic order, or give one to a crystal that really has none."], "caution": "Some of these results are doubtful; see the notes after them.", "structure": {"cell": {"a": 4.893, "b": 5.1, "c": 5.256, "alpha": 65.58, "beta": 88.07, "gamma": 63.66}, "sites": [["Cu", "2i", 0.1475, 0.2056, 0.4499], ["Ti", "2i", 0.3532, 0.791, 0.0546], ["O", "2i", 0.0454, 0.0026, 0.2476], ["O", "2i", 0.3128, 0.2398, 0.7609], ["O", "2i", 0.3889, 0.3765, 0.2067]], "relaxed_in": "r²SCAN", "starting_structure": "a calculated one from the Alexandria database"}, "values": {"electron_mass_mₑ": 3.5, "electron_masses_by_direction_mₑ": {"at 6° from [11−1]": 2.0, "at 19° from c": 4.0, "at 22° from [1−11]": 8.4}, "electron_density_of_states_mass_mₑ": 4.6, "effective_density_of_conduction_states_at_300_K_per_cm3": 2.5e+20, "distance_to_the_next_conduction_band_of_its_spin_eV": 0.11, "hole_mass_mₑ": 2.5, "hole_masses_by_direction_mₑ": {"at 14° from [11−1]": 1.5, "at 17° from [101]": 2.2, "at 15° from the normal to the ac plane": 13}, "hole_density_of_states_mass_mₑ": 4.0, "effective_density_of_valence_states_at_300_K_per_cm3": 2e+20, "distance_to_the_next_valence_band_of_its_spin_eV": 0.14}, "ground_state": {"method": "r²SCAN", "program": "dft", "energy_above_hull_meV_per_atom": 50, "magnetic_order": "antiferromagnetic"}, "notes_on_the_results": {"notes": ["The gap of these bands, 1.19 eV, is well under HSE06's, 3.39, but HSE06 can overstate the gaps of such compounds, so either may be the nearer.", "The magnetic cell is twice as large as the crystal's primitive cell. That folds the bands, so the next band can be the same one, brought from another wavevector.", "The remaining notes are on the crystal's structure and ground state.", "Without a U, the gap in r²SCAN of a compound with moments on an open d shell can be several times too narrow."]}, "run_times": {"this_property": ["r²SCAN single point with band energies, 6 runs (20 atoms, 196 k-points, spin-polarised): from 30 s (bands at 136 k-points) to 65 s (bands at 2 k-points) on 16 vCPUs, summing to 4.5 min.", "BoltzTraP2, band interpolation and Boltzmann transport (20 atoms, 12 bands, 622 irreducible k-points): 12 s on 4 vCPUs (Intel Xeon).", "Together these used 73 vCPU-minutes."]}}